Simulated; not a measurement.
{"formula": "CaPdF5", "space_group": "C2/c", "property": "electronic permittivity and Born charges", "method": {"name": "HSE06 perturbation theory, with the ions held, on the structure from r²SCAN, in its magnetic order", "program": "dft", "known_error": "In our tests of HSE06 on 15 magnetic insulators, beside four in which it gave no value or didn't finish, the electronic permittivity was typically 6% from the measured one, and no crystal's mean error was much over 10%, except in two compounds of Eu, whose values were 20 and 51% too high, but no tested crystal had a moment on a 4d or 5d metal."}, "notes": ["The indices and the reflectance, at normal incidence, hold well below the gap and above the vibrations, and the polarisability is by Clausius and Mossotti's relation. A single permittivity is a mean over directions, and the single index and the reflectance follow from the mean electronic permittivity. The principal indices are listed lowest first, and the birefringence is their spread.", "Tensors have x along a and y in the plane of a and b, and a Born tensor is that of the atom at its site's listed position, with a row for each direction of the field. An element's sites are numbered in the structure's order.", "The structure's stability wasn't tested in HSE06.", "The remaining notes are on the crystal's structure and ground state.", "r²SCAN can choose the wrong magnetic order, or give one to a crystal that really has none."], "caution": "Some of these results are doubtful; see the notes after them.", "values": {"electronic_permittivity": 2.68, "refractive_index": 1.64, "principal_refractive_indices": [1.563, 1.57, 1.77], "birefringence": 0.207, "reflectance_below_the_gap": 0.058, "electronic_polarisability_Å3_per_formula_unit": 9.24, "electronic_permittivity_tensor": [[2.58, 0, -0.27], [0, 2.47, 0], [-0.27, 0, 3.0]], "born_charges_e": [{"site": "Ca", "mean": 2.64, "tensor": [[2.79, 0, 0.22], [0, 2.72, 0], [0.24, 0, 2.42]]}, {"site": "Pd", "mean": 2.95, "tensor": [[2.97, -0.28, 0.02], [-0.09, 2.92, 0.13], [0.01, 0.43, 2.97]]}, {"site": "F1", "mean": -1.24, "tensor": [[-0.8, 0, 0.77], [0, -0.94, 0], [0.77, 0, -1.98]]}, {"site": "F2", "mean": -1.1, "tensor": [[-0.58, -0.12, 0.19], [-0.12, -1.87, 0.2], [0.19, 0.18, -0.85]]}, {"site": "F3", "mean": -1.08, "tensor": [[-1.9, -0.12, -0.69], [-0.07, -0.48, -0.03], [-0.7, -0.04, -0.85]]}]}, "structure": {"cell": {"a": 9.207, "b": 6.43, "c": 8.121, "beta": 116.32}, "sites": [["Ca", "4e", 0, 0.4574, 0.25], ["Pd", "4a", 0, 0, 0], ["F", "4e", 0, 0.0972, 0.25], ["F", "8f", 0.0082, 0.3055, 0.972], ["F", "8f", 0.2338, 0.0145, 0.6202]], "relaxed_in": "r²SCAN", "starting_structure": "a guess, made by putting other elements into another crystal's structure, and relaxing or resizing it with learned potentials"}, "ground_state": {"method": "r²SCAN", "program": "dft", "energy_above_hull_meV_per_atom": 23, "magnetic_order": "antiferromagnetic"}, "notes_on_the_results": {"notes": ["Where the gap without exact exchange is narrow or closed, as it is here, HSE06's electronic permittivity can be far off.", "The remaining notes are on the crystal's structure and ground state.", "Without a U, the gap in r²SCAN of a compound with moments on an open d shell can be several times too narrow."]}, "run_times": {"this_property": ["HSE06 single point (14 atoms, 45 k-points, spin-polarised): 42 s on 16 vCPUs (AMD EPYC).", "HSE06 DFPT permittivity and Born charges with their ground state (14 atoms, 45 k-points, further k-points of its own for the field's response, spin-polarised): 6.7 min on 32 vCPUs (AMD EPYC).", "Together these used 3.7 vCPU-hours."]}}